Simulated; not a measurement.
{"material": "Rh₂P on diamond(001)", "family": "contacts to diamond", "design": {"semiconductor": "diamond", "face": "(001)", "contact": "Rh2P", "termination": null}, "name": "Rh₂P on diamond(001)", "semiconductor": "diamond", "semiconductor_face": "(001)", "contact": "Rh2P", "contact_structure": "relaxed from COD 1539071", "contact_space_group": "Fm-3m", "spin": "none, so any magnetic order is left out", "terminating_element": null, "segregated_element": null, "method": "Periodic cells of alternating semiconductor and contact, each with two interfaces and its own orientation of the contact, which takes the strain. The learned potential PET-MAD chose each cell's endings and arrangement. Our DFT code then relaxed all but the semiconductor's middle in r²SCAN (PAW, 480 eV). A barrier joins r²SCAN's Fermi level to the bulk's HSE06 band edges through the electrostatic potential in that middle, with spin–orbit coupling in the valence edge. It and the interface energy are means of the cell's two interfaces. The interface energy is against the bulk semiconductor and the strained contact, whose strain energy is the learned potential's, at the chemical potentials given, which are in the middle of any range that is left free, and against the pure element for any added atoms. That with no reservoir has each cell at the potentials that favour it least, of those that the two crystals allow. A relaxation has settled once its forces are under 0.12 eV/Å and the next step promises under 0.03 eV, or once they are under 0.35 eV/Å and two steps have gained under 0.03 eV.", "check_against_measurements": {"summary": "This method failed its comparison with measurements on such contacts. Against published hole barriers of 38 contacts on bare or terminated diamond, it was 0.62 eV off (root mean square), and 0.31 eV too high on average. The difference between two contacts or terminations was 0.66 eV off, which ties with the 0.67 eV of predicting none. Compounds and interface energies are unchecked. That comparison came before terminated faces were made to keep their order, and a rerun of most of those cases was no better. The calculated gap is 5.30 eV, against a measured 5.47 (as quoted by Baumann and Nemanich, Journal of Applied Physics 83, 2072, 1998). So these values are this method's, and aren't known to be a real contact's.", "properties": {}}, "notes": ["with one cell, the barrier is that of the arrangement found, and another search could give a different one", "every interface is clean and at 0 K; the search lets the outer 3 to 4 Å of each crystal mix, which for a reactive metal can take up most or all of the contact, as that may be only 11 Å thick", "the search is short and can miss the lowest arrangement, and the barriers have no image lowering or band bending", "the k-mesh is shifted to leave out the zone's centre, so states at a band's very edge aren't sampled; a negative barrier means that the Fermi level lies in the band, and its size is rough", "VASP supplied the band edges' small steps from the k-mesh to the true extrema, and the spin–orbit shift"], "electron_barrier_eV": 4.54, "hole_barrier_eV": 0.75, "hse06_band_gap_eV": 5.3, "interface_energy_J_per_m2": 4.62, "interface_energy_with_no_reservoir_J_per_m2": 4.94, "values_are": "means over the cells", "cells_without_a_result": 0, "barrier_standard_error_eV": 0.14, "barrier_standard_error_is": "from the 0.14 eV by which such a contact's cells usually scatter", "chemical_potentials_against_the_elements_eV": {"C": 0.0, "Rh": -0.63, "P": -1.27}, "cells": [{"contact_face": "(100)", "contact_strains_percent": [2.2, 2.2], "area_angstrom2": 31.7, "formula": "C94P9Rh20", "electron_barrier_eV": 4.54, "hole_barrier_eV": 0.75, "interface_energy_J_per_m2": 4.62, "k_mesh": [6, 6, 1], "largest_force_eV_per_angstrom": 0.33, "relaxation_settled": true, "thickest_mixed_layer_angstrom": 0.0, "contact_atoms": 29, "contact_atoms_over_3.6_angstrom_from_the_semiconductors": 17, "structure_from_the_learned_potential": {"lattice_angstrom": [[2.518, 5.035, 0.0], [-5.035, 2.518, 0.0], [1.282, -2.507, 30.308]], "species": ["Rh", "Rh", "Rh", "Rh", "P", "P", "Rh", "Rh", "Rh", "Rh", "C", "C", "C", "C", "C", "C", "C", "C", "C", "C", "C", "C", "C", "C", "C", "C", "C", "C", "C", "C", "C", "C", "C", "C", "C", "C", "C", "C", "C", "C", "C", "C", "C", "C", "C", "C", "C", "C", "C", "C", "C", "C", "C", "C", "C", "C", "C", "C", "C", "C", "C", "C", "C", "C", "C", "C", "C", "C", "C", "C", "C", "C", "C", "C", "C", "C", "C", "C", "C", "C", "C", "C", "C", "C", "C", "C", "C", "C", "C", "C", "C", "C", "C", "C", "C", "C", "C", "C", "C", "C", "C", "C", "C", "C", "P", "Rh", "Rh", "Rh", "Rh", "P", "P", "Rh", "Rh", "Rh", "Rh", "P", "P", "Rh", "Rh", "Rh", "Rh", "P", "P"], "cartesian_positions_angstrom": [[-0.64, 0.618, -12.257], [-1.917, 4.419, -12.248], [0.594, 3.13, -12.212], [-3.154, 1.907, -12.213], [-0.01, 5.04, -10.982], [-3.796, 3.775, -10.873], [-1.458, 3.85, -9.596], [-1.056, 1.184, -9.601], [1.276, 3.428, -9.513], [-1.266, 6.631, -9.507], [-1.27, 5.107, -8.02], [1.281, 4.968, -8.028], [-1.256, 2.512, -8.007], [-3.771, 4.632, -7.906], [-3.771, 2.92, -7.907], [0.007, 5.037, -7.191], [-0.007, 0.034, -7.124], [-0.008, 2.464, -7.132], [-2.498, 5.003, -7.124], [-2.5, 2.566, -7.128], [0.015, 3.763, -6.258], [-2.517, 6.29, -6.25], [-2.527, 1.272, -6.259], [-2.463, 3.781, -6.185], [-0.058, 1.251, -6.184], [1.263, 3.775, -5.364], [-1.26, 6.295, -5.356], [-1.231, 3.775, -5.325], [-1.287, 1.258, -5.32], [-3.779, 3.775, -5.338], [1.256, 2.514, -4.455], [-3.776, 2.524, -4.452], [1.247, 5.026, -4.451], [-1.253, 5.034, -4.448], [-1.256, 2.519, -4.441], [0.0, 5.036, -3.561], [-2.518, 2.518, -3.561], [-2.518, 5.036, -3.561], [0.0, 0.0, -3.561], [0.0, 2.518, -3.561], [0.0, 6.294, -2.67], [-2.518, 3.777, -2.67], [-2.518, 6.294, -2.67], [0.0, 1.259, -2.67], [0.0, 3.777, -2.67], [1.259, 3.777, -1.78], [-1.259, 1.259, -1.78], [-1.259, 3.777, -1.78], [-1.259, 6.294, -1.78], [-3.777, 3.777, -1.78], [1.259, 5.036, -0.89], [-1.259, 2.518, -0.89], [-1.259, 5.036, -0.89], [-3.777, 2.518, -0.89], [1.259, 2.518, -0.89], [-2.518, 5.036, 0.0], [0.0, 0.0, 0.0], [0.0, 2.518, 0.0], [0.0, 5.036, 0.0], [-2.518, 2.518, 0.0], [-2.518, 6.294, 0.89], [0.0, 1.259, 0.89], [0.0, 3.777, 0.89], [-2.518, 1.259, 0.89], [-2.518, 3.777, 0.89], [-1.259, 3.777, 1.78], [-1.259, 6.294, 1.78], [-3.777, 3.777, 1.78], [1.259, 3.777, 1.78], [-1.259, 1.259, 1.78], [-1.259, 5.036, 2.67], [-3.777, 2.518, 2.67], [1.259, 2.518, 2.67], [1.259, 5.036, 2.67], [-1.259, 2.518, 2.67], [0.0, 2.518, 3.561], [0.0, 5.036, 3.561], [-2.518, 2.518, 3.561], [-2.518, 5.036, 3.561], [0.0, 0.0, 3.561], [-2.514, 6.289, 4.441], [-0.009, 1.263, 4.442], [-2.527, 3.766, 4.455], [0.004, 6.294, 4.457], [-0.003, 3.787, 4.456], [-3.79, 3.757, 5.316], [1.266, 3.792, 5.312], [-1.255, 6.264, 5.347], [-1.262, 1.292, 5.355], [-1.266, 3.782, 5.372], [-3.774, 5.036, 6.135], [1.27, 5.1, 6.207], [-3.794, 2.448, 6.213], [-1.259, 5.011, 6.302], [-1.255, 2.552, 6.302], [2.513, 5.036, 7.12], [0.092, 2.522, 7.121], [-2.605, 5.033, 7.122], [0.07, 4.983, 7.161], [-2.59, 2.576, 7.156], [-3.036, 3.799, 7.911], [0.39, 1.266, 7.914], [0.518, 3.76, 7.91], [-2.91, 6.283, 7.914], [-2.518, 1.261, 8.489], [-0.677, 1.69, 9.758], [-1.843, 5.88, 9.758], [-3.059, 3.41, 9.931], [0.536, 4.16, 9.928], [-0.002, 0.011, 11.234], [-1.262, 3.79, 11.274], [-0.627, 1.918, 12.565], [-1.897, 5.658, 12.564], [-3.173, 3.136, 12.636], [0.648, 4.442, 12.635], [1.258, 2.531, 13.969], [-2.519, 1.272, 13.968], [0.634, 4.417, 15.358], [-3.151, 3.16, 15.359], [-1.886, 5.674, 15.32], [-0.633, 1.904, 15.323], [0.001, 0.016, 16.693], [-1.257, 3.788, 16.69]]}, "structure_relaxed_in_r2scan": {"lattice_angstrom": [[2.518, 5.035, 0.0], [-5.035, 2.518, 0.0], [1.24, -2.515, 30.196]], "species": ["Rh", "Rh", "Rh", "Rh", "P", "P", "Rh", "Rh", "Rh", "Rh", "C", "C", "C", "C", "C", "C", "C", "C", "C", "C", "C", "C", "C", "C", "C", "C", "C", "C", "C", "C", "C", "C", "C", "C", "C", "C", "C", "C", "C", "C", "C", "C", "C", "C", "C", "C", "C", "C", "C", "C", "C", "C", "C", "C", "C", "C", "C", "C", "C", "C", "C", "C", "C", "C", "C", "C", "C", "C", "C", "C", "C", "C", "C", "C", "C", "C", "C", "C", "C", "C", "C", "C", "C", "C", "C", "C", "C", "C", "C", "C", "C", "C", "C", "C", "C", "C", "C", "C", "C", "C", "C", "C", "C", "C", "P", "Rh", "Rh", "Rh", "Rh", "P", "P", "Rh", "Rh", "Rh", "Rh", "P", "P", "Rh", "Rh", "Rh", "Rh", "P", "P"], "cartesian_positions_angstrom": [[-0.558, 0.372, -12.174], [-2.002, 4.662, -12.167], [0.327, 3.038, -12.088], [-2.888, 1.995, -12.096], [-0.014, 5.036, -10.926], [-3.796, 3.772, -10.858], [-1.533, 3.854, -9.594], [-1.002, 1.178, -9.596], [1.309, 3.385, -9.558], [-1.32, 6.678, -9.555], [-1.284, 5.084, -8.022], [1.28, 4.985, -8.023], [-1.262, 2.516, -8.009], [-3.784, 4.638, -7.91], [-3.783, 2.918, -7.918], [-0.002, 5.038, -7.199], [-0.018, 0.032, -7.119], [-0.024, 2.47, -7.126], [-2.506, 5.001, -7.122], [-2.508, 2.565, -7.138], [0.006, 3.768, -6.257], [-2.52, 6.292, -6.251], [-2.532, 1.275, -6.26], [-2.474, 3.776, -6.193], [-0.053, 1.254, -6.185], [1.256, 3.781, -5.36], [-1.262, 6.291, -5.358], [-1.246, 3.774, -5.33], [-1.285, 1.26, -5.329], [-3.778, 3.776, -5.332], [1.258, 2.519, -4.456], [-3.776, 2.518, -4.455], [1.251, 5.034, -4.454], [-1.249, 5.036, -4.453], [-1.26, 2.517, -4.444], [0.0, 5.036, -3.561], [-2.518, 2.518, -3.561], [-2.518, 5.036, -3.561], [0.0, 0.0, -3.561], [0.0, 2.518, -3.561], [0.0, 6.294, -2.67], [-2.518, 3.777, -2.67], [-2.518, 6.294, -2.67], [0.0, 1.259, -2.67], [0.0, 3.777, -2.67], [1.259, 3.777, -1.78], [-1.259, 1.259, -1.78], [-1.259, 3.777, -1.78], [-1.259, 6.294, -1.78], [-3.777, 3.777, -1.78], [1.259, 5.036, -0.89], [-1.259, 2.518, -0.89], [-1.259, 5.036, -0.89], [-3.777, 2.518, -0.89], [1.259, 2.518, -0.89], [-2.518, 5.036, 0.0], [0.0, 0.0, 0.0], [0.0, 2.518, 0.0], [0.0, 5.036, 0.0], [-2.518, 2.518, 0.0], [-2.518, 6.294, 0.89], [0.0, 1.259, 0.89], [0.0, 3.777, 0.89], [-2.518, 1.259, 0.89], [-2.518, 3.777, 0.89], [-1.259, 3.777, 1.78], [-1.259, 6.294, 1.78], [-3.777, 3.777, 1.78], [1.259, 3.777, 1.78], [-1.259, 1.259, 1.78], [-1.259, 5.036, 2.67], [-3.777, 2.518, 2.67], [1.259, 2.518, 2.67], [1.259, 5.036, 2.67], [-1.259, 2.518, 2.67], [0.0, 2.518, 3.561], [0.0, 5.036, 3.561], [-2.518, 2.518, 3.561], [-2.518, 5.036, 3.561], [0.0, 0.0, 3.561], [-2.512, 6.29, 4.442], [-0.004, 1.263, 4.439], [-2.518, 3.769, 4.447], [0.005, 6.292, 4.46], [-0.008, 3.786, 4.45], [-3.783, 3.756, 5.31], [1.261, 3.793, 5.308], [-1.254, 6.263, 5.356], [-1.256, 1.291, 5.36], [-1.264, 3.78, 5.38], [-3.777, 5.034, 6.128], [1.275, 5.095, 6.215], [-3.789, 2.455, 6.216], [-1.261, 5.008, 6.309], [-1.254, 2.55, 6.308], [2.52, 5.035, 7.122], [0.091, 2.517, 7.121], [-2.606, 5.036, 7.117], [0.065, 4.979, 7.167], [-2.58, 2.574, 7.169], [-3.023, 3.811, 7.916], [0.393, 1.261, 7.924], [0.51, 3.744, 7.918], [-2.911, 6.29, 7.919], [-2.521, 1.257, 8.47], [-0.694, 1.63, 9.728], [-1.839, 5.928, 9.728], [-3.057, 3.511, 9.918], [0.509, 4.05, 9.924], [-0.024, -0.002, 11.252], [-1.279, 3.779, 11.31], [-0.588, 1.954, 12.513], [-1.979, 5.602, 12.512], [-3.202, 3.058, 12.625], [0.635, 4.498, 12.625], [1.235, 2.517, 13.929], [-2.541, 1.262, 13.939], [0.583, 4.37, 15.338], [-3.149, 3.184, 15.344], [-1.904, 5.71, 15.263], [-0.661, 1.844, 15.268], [-0.029, -0.003, 16.542], [-1.28, 3.78, 16.519]]}}], "notes_on_the_results": {"notes": ["the search could add or remove atoms at the chemical potentials given, as if from a reservoir, and the interface energy includes what that gained; had the two crystals been their only source, with pure elements left over, the same cells would give 4.94 J/m², or less if those elements reacted in turn"]}, "run_times": ["structure search with the learned potential PET-MAD (123 atoms): 597 s on 16 vCPUs (AMD EPYC).", "r²SCAN relaxation in our DFT code (123 atoms): 284 s on 16 vCPUs (Intel Xeon).", "r²SCAN single point in our DFT code (123 atoms): 664 s on 16 vCPUs (Intel Xeon)."]}